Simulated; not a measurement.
{"formula": "Tl2Ag2ZrSe4", "space_group": "C2/m", "property": "effective masses", "method": {"name": "r²SCAN+rVV10 without spin–orbit coupling or phonons, as the bare bands' conductivity masses, averaged over each edge's carriers at 300 K", "program": "The DFT code and BoltzTraP2 26.3.1", "known_error": "In our tests against HSE06 with spin–orbit coupling, r²SCAN's mean masses were 8% off for the electrons of 12 semiconductors and 13% off for the holes of nine, which were mostly too light."}, "notes": ["A carrier's mass is the harmonic mean over directions.", "The distance to the next band is the least at one k-point, among the states within 0.1 eV of the edge.", "Spin–orbit coupling on its heavy atoms can change the masses markedly.", "Coordinates of k are in the reciprocal axes of the conventional cell.", "The remaining notes are on the crystal's structure and ground state.", "r²SCAN+rVV10 puts Cu's and Ag's filled d levels too high, so such a compound's gap is typically 0.6 to 1.1 eV too narrow, and can close."], "structure": {"cell": {"a": 15.23, "b": 4.007, "c": 7.853, "beta": 111.12}, "sites": [["Tl", "4i", 0.1391, 0, 0.5794], ["Ag", "4i", 0.3197, 0, 0.0308], ["Zr", "2a", 0, 0, 0], ["Se", "4i", 0.1899, 0, 0.2047], ["Se", "4i", 0.4961, 0, 0.2361]], "relaxed_in": "r²SCAN+rVV10", "starting_structure": "a calculated one from the Alexandria database"}, "values": {"electron_mass_mₑ": 0.51, "electron_masses_by_direction_mₑ": {"along b": 0.23, "at 19° from [10−1]": 1.0, "at 18° from [101]": 1.9}, "electron_density_of_states_mass_mₑ": 0.66, "effective_density_of_conduction_states_at_300_K_per_cm3": 1.3e+19, "conduction_bottom_at": "Γ", "distance_to_the_next_conduction_band_eV": 0.85, "hole_mass_mₑ": 0.6, "hole_masses_by_direction_mₑ": {"along b": 0.46, "at 10° from the normal to the bc plane": 0.53, "at 10° from c": 1.1}, "hole_density_of_states_mass_mₑ": 0.82, "effective_density_of_valence_states_at_300_K_per_cm3": 1.9e+19, "valence_top_at": "zone-boundary point k = (1, 0, 0)", "distance_to_the_next_valence_band_eV": 0.18}, "ground_state": {"method": "r²SCAN+rVV10", "program": "dft", "energy_above_hull_meV_per_atom": 18, "magnetic_order": "none"}, "run_times": {"this_property": ["r²SCAN+rVV10 single point with band energies, 5 runs (9 atoms, 108 k-points): from 12 s to 19 s (both of those: bands at 320 k-points) on 16 vCPUs (Intel Xeon), summing to 76 s.", "BoltzTraP2, band interpolation and Boltzmann transport (9 atoms, 4 bands, 534 irreducible k-points): 5 s on 4 vCPUs (Intel Xeon).", "Together these used 21 vCPU-minutes."]}}